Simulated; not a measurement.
{"formula": "SnGeOF2", "space_group": "C2/m", "property": "spin–orbit splittings at the band edges", "method": {"name": "r²SCAN with spin–orbit coupling", "program": "dft", "known_error": "In our tests on 11 semiconductors with no atom heavier than tellurium, r²SCAN's split-off energies were typically 5% under the measured ones (in Carrier and Wei, arXiv:cond-mat/0403409), while its gaps are usually too narrow, and its spin splittings have had only one test against measurement (Sakano et al., arXiv:1205.3005)."}, "notes": ["The bands, and so the gap, were made self-consistent with spin–orbit coupling, with no atom moved.", "The crystal has an inversion, which with time reversal keeps every level twofold, so no band's spins are split.", "Coordinates of k are in the reciprocal axes of the conventional cell.", "The remaining notes are on the crystal's structure and ground state.", "The gap in r²SCAN+rVV10 is typically 20 to 30% too narrow, by our tests."], "structure": {"cell": {"a": 8.972, "b": 7.93, "c": 4.856, "beta": 99.46}, "sites": [["Sn", "4g", 0, 0.2106, 0], ["Ge", "4i", 0.2717, 0, 0.5016], ["O", "4i", 0.1117, 0, 0.2104], ["F", "8j", 0.1771, 0.1693, 0.6989]], "relaxed_in": "r²SCAN+rVV10", "starting_structure": "a calculated one, made by putting other elements into a structure from the Materials Project or the Crystallography Open Database and relaxing it with the learned potential PET-OMat"}, "values": {"r²SCAN_gap_without_the_coupling_eV": 3.17, "r²SCAN_gap_with_the_coupling_eV": 3.16, "valence_top_at": "near k = (0.01, 0.3, −0.01)", "conduction_bottom_at": "near k = (0, 0.71, 0.5)", "valence_spin_splitting_meV": 0, "valence_spin_splitting_coefficient_α_eV_Å": 0, "conduction_spin_splitting_meV": 0, "conduction_spin_splitting_coefficient_α_eV_Å": 0}, "ground_state": {"method": "r²SCAN+rVV10", "program": "dft", "energy_above_hull_meV_per_atom": 82, "magnetic_order": "none"}, "notes_on_the_results": {"notes": ["Without the coupling, neither edge is a threefold level that lies clear of the other bands, so no split-off energy is given."]}, "run_times": {"this_property": ["r²SCAN single point, 2 runs (10 atoms): 6 s (60 k-points) and 12 s (250 k-points) on 4 vCPUs (AMD EPYC).", "r²SCAN single point with band energies, 3 runs (10 atoms, 60 k-points): from 8 s (bands at 23 k-points) to 15 s (bands at 119 k-points) on 4 vCPUs (AMD EPYC), summing to 32 s.", "r²SCAN+SOC single point with band energies (10 atoms, 60 k-points, with a search for the band edges over many further k-points): 12 s on 16 vCPUs (AMD EPYC).", "Together these used 6.5 vCPU-minutes."]}}